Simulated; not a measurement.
{"formula": "BaGd2Te4", "space_group": "Pnma", "property": "magnetic ground state among collinear orders", "method": {"name": "r²SCAN+rVV10", "program": "dft", "known_error": "On compounds whose moments are Gd's in our tests, it told rightly whether a magnet has a net moment or is an antiferromagnet in 74 of 88, and gave a net moment to 14 of the 68 antiferromagnets. Its competing phases and elements may have used any of our builds. Put on one zero, their energies agreed within 0.13 meV per atom in nine of ten, but about one magnetic run in fifty ended in another state."}, "notes": ["The moments are spins alone, and a site's is that within a sphere whose radius is about 0.4 of its atom's shortest bond.", "A label such as Gd1 counts that element's sites, in the structure's order.", "The values with spin–orbit coupling rest on a further run, with no atom moved and the spins started along c. All the others leave it out.", "Without spin–orbit coupling, a narrow gap in r²SCAN+rVV10 of a compound of Sb, Te, Hg or Tl can be too wide as well as too narrow.", "With spin–orbit coupling a gap in r²SCAN+rVV10 is usually too narrow, so it needn't be nearer the real one than the gap without."], "caution": "Some of these results are doubtful; see the notes after them.", "values": {"magnetic_order": "antiferromagnetic", "kind_of_order_is_decided_in_this_method": false, "net_moment_μB_per_formula_unit": 0.0, "site_moments_μB": {"Gd1": [7.03, -7.03], "Gd2": [7.02, -7.02], "Te2": [0.04, -0.04]}, "with_spin_orbit": {"sizes_of_spin_moments_μB": {"Gd": 7.0}}, "without_it_on_the_same_k_points": {"sizes_of_spin_moments_μB": {"Gd": 7.02}}, "list_of_orders": [{"order": "spins opposed in half of the Gd2–Gd2 pairs at 4.47 Å, all at 4.49 Å, half of the Gd1–Gd2 pairs at 5.40 Å, half at 5.64 Å and none at 7.41 Å", "energy_meV_per_magnetic_atom": -1.1}, {"order": "spins opposed in half of the Gd2–Gd2 pairs at 4.47 Å, all at 4.49 Å, half of the Gd1–Gd2 pairs at 5.40 Å, half at 5.64 Å and all at 7.41 Å", "energy_meV_per_magnetic_atom": -0.9}, {"order": "the ground state's order (spins opposed in all of the Gd2–Gd2 pairs at 4.47 Å, none at 4.49 Å, none of the Gd1–Gd2 pairs at 5.40 Å, all at 5.64 Å and all at 7.41 Å)", "energy_meV_per_magnetic_atom": -0.9}, {"order": "parallel spins", "energy_meV_per_magnetic_atom": 0}]}, "structure": {"cell": {"a": 13.74, "b": 4.492, "c": 16.298}, "sites": [["Ba", "4c", 0.2396, 0.25, 0.1683], ["Gd", "4c", 0.0616, 0.25, 0.3908], ["Gd", "4c", 0.081, 0.25, 0.9031], ["Te", "4c", 0.0901, 0.25, 0.5777], ["Te", "4c", 0.2944, 0.25, 0.8355], ["Te", "4c", 0.3708, 0.25, 0.5288], ["Te", "4c", 0.4742, 0.25, 0.2838]], "relaxed_in": "r²SCAN+rVV10", "starting_structure": "a measured one from the Crystallography Open Database"}, "ground_state": {"method": "r²SCAN+rVV10", "program": "dft", "energy_above_hull_meV_per_atom": 0}, "notes_on_the_results": {"notes": ["By their coarse meshes of k-points, the list's energies can be several meV off.", "The magnetic order is undecided, since the lowest states are too close to rank with confidence. One of them has a net moment of 3.5 μB per formula unit, and the values are for another. Spins are opposed in all of the Gd2–Gd2 pairs at 4.47 Å and in none of the Gd1–Gd1 pairs at 4.49 Å. The spins form alternating (001) layers, 3.4 to 4.8 Å apart.", "This is the lowest state found from 37 collinear starts. The list's distances and energies, per Gd, are from rougher runs with fewer k-points, on the structure relaxed from parallel spins. With the full k-points, and relaxed only where that promised a gain, this state lies 0.9 meV per Gd below parallel spins. Relaxing this order promised next to no gain, so its structure is the one to which the parallel start relaxed. The order that is lowest in the list has no final run to set against this one, so the pattern of the opposed spins is in doubt. The gap depends on the order: in r²SCAN+rVV10 and on the same k-points, another state, with a net moment of 3.5 μB per formula unit, has a gap that is 0.06 eV narrower. In the rougher runs, an opposed order at −0.9 meV per Gd has a gap in r²SCAN+rVV10 that is 0.31 eV wider than parallel spins'. The list leaves out further states, from −0.9 up.", "The ground state's band edges weren't searched for again with spin–orbit coupling, so its gap with that may be too wide."]}}